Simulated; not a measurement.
{"formula": "ScTaCo2Sb2", "space_group": "Pmn2_1", "property": "Seebeck coefficient against doping and temperature", "of": {"carriers": "holes"}, "method": {"name": "Boltzmann equation at a constant relaxation time, on r²SCAN's bands with spin–orbit coupling", "program": "The DFT code and BoltzTraP2 26.3.1", "known_error": "In our tests on 18 doped crystals with gaps under 1 eV in r²SCAN, it missed 76 measured coefficients by 24 μV/K in the median, and nine in ten by under 100. Our checks add no k-points between the lines that a note describes, so a value can occasionally be off by several times what they show, above all where many bands cross near an edge, as in a supercell."}, "notes": ["In an intermetallic compound of a transition metal, HSE06 can make the gap far too wide.", "Each mass is that of one parabolic band with as many holes and the same conductivity or Seebeck coefficient. Those are of the holes alone, and count the undoped crystal's own among them.", "While one sign of carrier conducts, the coefficient depends on how the relaxation time changes with energy, and not on its length. The second set of values has scattering in proportion to the density of states, which in doped crystals missed measurements by more, nearly always falling short, and sometimes had the wrong sign.", "Doping only moves the Fermi level in the static crystal's bands, which is crude at 10²¹ per cm³. Phonon drag and polarons are left out, and whether the crystal can be so doped or so heated isn't calculated.", "The remaining notes are on the crystal's structure and ground state.", "r²SCAN puts the magnetic metals Cr, Fe and Co too low in energy beside many of their compounds, so one that has been made can seem unstable, most of all where that element is among its competing phases."], "caution": "Some of these results are doubtful; see the notes after them.", "values": {"net_doping_per_cm3": [1e+18, 1e+19, 1e+20, 1e+21], "seebeck_coefficient_microvolt_per_K": {"300 K": [557, 359, 165, 62], "600 K": [656, 460, 268, 131], "900 K": [102, 514, 354, 189]}, "seebeck_coefficient_with_scattering_by_density_of_states_microvolt_per_K": {"300 K": [532, 333, 134, -23], "600 K": [593, 395, 197, 20], "900 K": [249, 436, 256, 73]}, "seebeck_coefficient_by_axis_microvolt_per_K": {"a": {"300 K": [560, 362, 168, 62], "600 K": [660, 463, 271, 129], "900 K": [330, 528, 350, 182]}, "b": {"300 K": [582, 389, 244, 158], "600 K": [847, 672, 479, 284], "900 K": [-408, 554, 532, 331]}, "c": {"300 K": [551, 352, 156, 51], "600 K": [637, 441, 248, 111], "900 K": [-94, 472, 333, 172]}}, "conductivity_over_relaxation_time_1e18_per_ohm_m_s": {"300 K": [0.024, 0.24, 2.3, 13], "600 K": [0.017, 0.17, 1.6, 11], "900 K": [0.038, 0.12, 1.2, 9.3]}, "conductivity_over_relaxation_time_by_axis_1e18_per_ohm_m_s": {"a": {"300 K": [0.049, 0.49, 4.7, 27], "600 K": [0.036, 0.35, 3.4, 24], "900 K": [0.062, 0.25, 2.4, 19]}, "b": {"300 K": [0.0004, 0.0039, 0.035, 1.1], "600 K": [0.00085, 0.0085, 0.091, 1.4], "900 K": [0.013, 0.017, 0.16, 1.9]}, "c": {"300 K": [0.024, 0.24, 2.2, 9.4], "600 K": [0.015, 0.15, 1.4, 8.4], "900 K": [0.038, 0.1, 0.92, 6.8]}}, "undoped_seebeck_coefficient_microvolt_per_K": {"600 K": -40, "900 K": -138}, "undoped_seebeck_coefficient_with_scattering_by_density_of_states_microvolt_per_K": {"600 K": 275, "900 K": 62}, "undoped_seebeck_coefficient_by_axis_microvolt_per_K": {"a": {"600 K": 330, "900 K": 126}, "b": {"600 K": -896, "900 K": -548}, "c": {"600 K": -255, "900 K": -317}}, "undoped_conductivity_over_relaxation_time_1e18_per_ohm_m_s": {"600 K": 0.00094, "900 K": 0.037}, "undoped_conductivity_over_relaxation_time_by_axis_1e18_per_ohm_m_s": {"a": {"600 K": 0.0014, "900 K": 0.054}, "b": {"600 K": 0.00035, "900 K": 0.017}, "c": {"600 K": 0.0011, "900 K": 0.042}}, "undoped_carriers_of_each_sign_per_cm3": {"600 K": 2.7e+16, "900 K": 1.3e+18}, "fermi_level_below_the_valence_band_top_eV": {"300 K": [-0.11, -0.05, 0.02, 0.16], "600 K": [-0.28, -0.16, -0.04, 0.12], "900 K": [-0.44, -0.31, -0.13, 0.07]}, "conductivity_mass_in_electron_masses": {"300 K": [1.2, 1.2, 1.2, 2.2], "600 K": [1.6, 1.6, 1.7, 2.5], "900 K": [2.4, 2.4, 2.4, 3.0]}, "seebeck_mass_in_electron_masses": {"300 K": [1.6, 1.6, 1.5, 2.1], "600 K": [1.8, 1.8, 1.8, 2.5], "900 K": [2.4, 2.4, 2.4, 2.9]}, "highest_power_factor_over_relaxation_time_1e10_W_per_m_K2_s": {"300 K": 6.3, "600 K": 19, "900 K": 33}, "doping_at_that_power_factor_per_cm3": {"300 K": 9e+19, "600 K": 1e+21, "900 K": 1e+21}, "seebeck_coefficient_at_that_power_factor_microvolt_per_K": {"300 K": 174, "600 K": 131, "900 K": 189}, "gap_of_these_bands_eV": 0.95}, "structure": {"cell": {"a": 4.22, "b": 8.455, "c": 5.975}, "sites": [["Sc", "2a", 0, 0.1231, 0], ["Ta", "2a", 0, 0.6246, 0.0157], ["Co", "2a", 0, 0.3862, 0.2725], ["Co", "2a", 0, 0.8601, 0.2434], ["Sb", "2a", 0, 0.1241, 0.4999], ["Sb", "2a", 0, 0.6277, 0.5176]], "relaxed_in": "r²SCAN", "starting_structure": "a calculated one from the Open Quantum Materials Database"}, "ground_state": {"method": "r²SCAN", "program": "dft", "energy_above_hull_meV_per_atom": 10, "magnetic_order": "none"}, "notes_on_the_results": {"notes": ["The undoped crystal's own electrons and holes change the coefficient by 10 μV/K or more up to 10¹⁹ per cm³ at 900 K, and the second set's often at heavier doping and lower temperature too. Those values hang on the gap, and on giving electrons and holes the same relaxation time. HSE06 gives these bands a gap of 1.21 eV.", "The bands have a gap of 0.95 eV, against a gap of 0.98 eV without spin–orbit coupling.", "Within 0.3 eV of their top, the valence bands have maxima at the zone-boundary point k = (0, 0.5, 0) (one valley), at a point near k = (0, 0.48, 0.25) (2 valleys, 0.20 eV lower), at the zone-boundary point k = (0, 0, 0.5) (one valley, 0.23 eV lower), at Γ (one valley, in one spin–orbit branch, 0.24 eV lower) and further off at other points. Here k is in the reciprocal axes of the conventional cell. Valleys with a barrier of under 15 meV between them count as one. Where the coupling parts the spins, a valley that is named for a point may lie beside it. Where two bands cross, the interpolation can make the crossing look like a valley.", "The sums count the calculated bands' states within 1.2 eV of the band edges, with BoltzTraP2's limit on the Fermi function's argument (fd._FD_XMAX) set to 60. For the second set, our script finds the mean squared velocity at each energy in bins of 0.005 meV, on up to eight randomly shifted k-meshes.", "BoltzTraP2 interpolated the bands from 432 k-points that symmetry leaves distinct, and misses further points near the edges by about 1 meV. The crystal's lattice planes lie up to 8.5 Å apart, so each k-point near a band edge was put on a line of 16 across the zone, at right angles to those planes. As a check, the sums were repeated with lines of half as many, and with a Fourier series that is smoother from one line to the next, each time with other random shifts. That changes the given tables of Seebeck coefficients and conductivities by 3% or less, with a coefficient's size taken as at least 86 μV/K and at most 500.", "The undoped values hang on the gap, and the coefficient above all on the assumption that electrons and holes have the same relaxation time. At 600 and 900 K the two sets disagree even in its sign, so the bands alone don't settle it. At 600 K they hold only for a perfect crystal, since a real one's defects can outnumber so few carriers. At 300 K so few carriers cross the gap that they aren't given.", "The values without an axis are for grains of all orientations side by side. It can conduct under 5% as well along b as it does at best, so the coefficient there is of little use, and a few carriers of the other sign can set it.", "The highest power factor is sought among the dopings of 10¹⁷ to 10²¹ per cm³ that give the coefficient the carriers' own sign, and leave the Fermi level within 0.5 eV of the gap. At 600 and 900 K it is still rising at one of those limits.", "The remaining notes are on the crystal's structure and ground state.", "The crystal lies 10 meV per atom above another structure of this formula, one from our own calculations in space group I-42d.", "Without spin–orbit coupling, a narrow gap in r²SCAN of a compound of Sb, Te, Hg or Tl can be too wide as well as too narrow."]}, "run_times": {"this_property": ["r²SCAN+SOC single point with band energies, 2 runs (12 atoms, 48 k-points): 53 s (bands at 45 k-points) and 1.7 min (bands at 173 k-points) on 16 vCPUs (Intel Xeon).", "r²SCAN+SOC single point with band energies, 2 runs (12 atoms, 48 k-points, bands at 128 k-points): 3.8 to 9.6 min each on 4 vCPUs (Intel Xeon).", "BoltzTraP2, band interpolation and Boltzmann transport, 3 runs (12 atoms, 34 bands): from 41 s (223 irreducible k-points) to 51 s (432 irreducible k-points) on 4 vCPUs (AMD EPYC), summing to 2.4 min.", "BoltzTraP2, band interpolation and search for valleys (12 atoms, 34 bands, 182 irreducible k-points): 3 s on 4 vCPUs (AMD EPYC).", "Together these used 1.7 vCPU-hours."]}}